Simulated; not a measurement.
{"material": "amorphous SiO₂/largely crystalline HfO₂ with an oxide layer of 75% Yb and 25% Sr", "family": "dipole layers between amorphous silica and largely crystalline hafnia", "design": {"dopant": "Yb", "codopant": "Sr", "share": 25}, "added_cations_1e14_per_cm2": {"Sr": 1.81, "Yb": 5.44}, "method": "Learned potentials made this structure. NEP89 quenched the two films, and PET-MAD relaxed them, and then, with every mass set to 25 u, melted the middle of the stack at 5000 K, held it at 3200 K for 4.5 ps, cooled it to 1400 K in 9 ps and then to 100 K, and relaxed it. r²SCAN in VASP at 420 eV (PAW, Γ point, dipole correction) then relaxed it for up to 12 steps, towards 0.12 eV/Å. Atoms tagged 0 stayed where the potentials put them, and those tagged 2 moved as one body. A threshold shift is the vacuum step of a blank, which is the same stack with a layer of HfO₂, less this stack's. The learned potential is poor for open 4f shells, so it melted Lu in place of Yb, and only the DFT relaxation tells the two apart. There Yb is trivalent, with its 4f electrons held in the core, so their levels are left out of the gap. Our DFT code has no PAW file of Eu, Gd or Yb with 4f in the core, so VASP calculated these cells. The undoped ones are our DFT code's.", "check_against_measurements": "This method missed its check: for six elements, differences between mean shifts were 0.32 V off, where 0.25 was allowed and predicting no change gives 0.44. That supports a large change's direction, and not its size. The other quantities are unchecked. Measured with Sr alone, in other stacks: the most negative of five caps of unknown dose (Kirsch et al., Applied Physics Letters, 2008), whose shifts were 0.25 to 0.6 V in size (Sivasubramani et al., VLSI Symposium 2007). No measured shift was compared for Yb.", "limits": "There is no silicon channel, gate metal or fixed charge, and the layer was put at the interface by hand. The potentials have no explicit long-range electrostatics. PET-MAD's energies favour large dipoles more than r²SCAN's do, so it probably exaggerates differences between layers. The slab's free faces can set its gap. The melt's height is fixed by an assumed volume for each oxide, which the added thickness mostly repeats.", "note": "This is one small glass. Its step scatters from glass to glass by 0.6 to 1.2 V, depending on the layer, so only the mean of many is a prediction. A state's shares are of its weight inside VASP's PAW spheres, and another division would give other shares.", "zero_of_the_shifts": "The blank only adds HfO₂ to HfO₂, which should shift nothing, yet its vacuum step lies 0.26 ± 0.05 V from that of the stack with no layer, for an unknown cause. So the zero of these shifts is unsure by about that much, and those from the blank were mostly more negative than the measured ones.", "threshold_shift_of_all_cells_V": {"mean": -0.468, "standard_error": 0.078, "cells": 127, "mean_from_the_stack_with_no_layer": -0.205}, "r2SCAN": {"vacuum_step_hafnia_less_silica_eV": 1.009, "slab_gap_eV": 2.946, "highest_filled_state_shares": {"Si": 0.0, "O": 0.93, "Hf": 0.06, "Yb": 0.01, "Sr": 0.0}, "lowest_empty_state_shares": {"Si": 0.37, "O": 0.59, "Hf": 0.0, "Yb": 0.03, "Sr": 0.01}, "threshold_shift_V": -3.151, "largest_force_left_eV_per_angstrom": 0.451, "dopants": {"Sr": {"effective_coordination_number": 4.7, "oxygen_bond_angstrom": 2.558, "share_of_its_oxygens_on_Si": 0.6, "share_of_its_oxygens_on_Hf": 0.5}, "Yb": {"effective_coordination_number": 5.22, "oxygen_bond_angstrom": 2.205, "share_of_its_oxygens_on_Si": 0.52, "share_of_its_oxygens_on_Hf": 0.59}}, "Si_O_Si_bridges": 38, "oxygens_on_one_Si": 18, "O_O_bonds": 0}, "structure_from_the_learned_potentials": {"cell_angstrom": [10.5, 10.5, 29.0], "elements": "Si Si O O O Si O Si Si O O Si O O Si O O O O O O Si O O Si Si Si Si O O O Si O O O O Si O Si O O O O O Si O O O Si O O Si O Si O O Si O O O Si O Si O O O O O Si O Si O Hf O Hf O O O O O O O O O Hf Hf Hf Hf O O O O O O O Hf Hf Hf O O O O O Hf Hf O O O O Hf O Hf O O O Hf O Hf Hf O Hf O O Hf O O O O Hf Hf Hf O Hf O O O O O Hf O Hf O O O O Yb Yb Sr O O O Yb O Yb Yb Yb Sr O O O O O O", "tags": "1101001110111000010010110100001001100010000000110111110001011111001110111111111111212121212221121122212222212222121221221212122121211121211112221111111111111111111", "positions_angstrom": [[6.195, 1.596, 13.955], [5.736, 7.539, 9.394], [6.332, 1.3, 5.082], [0.044, 4.539, 13.755], [5.314, 8.679, 8.289], [4.929, 1.329, 5.936], [3.01, 0.788, 12.066], [8.642, 3.254, 10.23], [10.154, 0.732, 11.119], [9.841, 3.925, 6.809], [7.363, 1.857, 12.904], [8.586, 6.578, 16.207], [2.225, 5.655, 12.914], [1.359, 10.039, 5.328], [8.41, 9.022, 7.276], [3.289, 8.158, 5.509], [5.456, 6.79, 6.305], [6.693, 2.503, 15.287], [3.045, 9.826, 7.521], [9.927, 9.384, 6.847], [4.48, 6.592, 9.942], [8.284, 3.799, 7.271], [2.784, 2.46, 10.044], [9.188, 9.789, 11.168], [10.483, 0.13, 5.974], [9.482, 8.406, 12.397], [7.74, 1.018, 5.856], [6.879, 6.454, 7.0], [4.402, 2.863, 6.016], [0.426, 1.409, 6.844], [10.397, 1.122, 12.598], [3.821, 6.833, 6.288], [3.861, 0.31, 5.245], [4.763, 2.243, 13.434], [6.926, 4.247, 17.385], [8.003, 7.577, 6.671], [0.567, 2.962, 7.235], [3.082, 6.84, 7.766], [1.614, 3.584, 9.958], [7.867, 2.301, 6.843], [8.279, 9.181, 8.868], [9.19, 0.723, 5.102], [6.716, 6.516, 8.619], [3.444, 5.372, 5.661], [4.472, 10.071, 8.295], [1.948, 3.514, 6.661], [9.44, 3.082, 17.754], [3.866, 0.035, 9.75], [2.856, 9.693, 5.891], [8.451, 4.108, 11.487], [4.792, 8.52, 16.844], [3.421, 5.778, 8.931], [6.607, 8.242, 10.584], [4.291, 7.523, 15.598], [8.104, 3.951, 8.862], [0.556, 2.949, 8.853], [3.469, 4.04, 6.611], [2.639, 7.79, 15.602], [7.447, 10.14, 6.638], [8.216, 8.648, 13.281], [3.229, 1.758, 13.351], [0.808, 3.794, 11.327], [1.348, 4.295, 12.83], [9.165, 1.745, 10.208], [3.98, 4.497, 8.116], [5.157, 0.792, 7.469], [2.179, 5.112, 9.705], [7.125, 6.866, 15.624], [2.662, 0.878, 10.505], [7.414, 4.981, 6.575], [8.206, 8.626, 10.355], [9.079, 7.457, 11.073], [7.676, 6.998, 19.693], [3.421, 9.176, 19.196], [7.89, 0.67, 19.908], [0.721, 7.744, 18.244], [6.52, 4.693, 13.944], [6.003, 2.958, 20.346], [2.372, 6.892, 20.309], [9.456, 7.87, 20.263], [4.065, 3.293, 16.358], [9.061, 2.587, 20.304], [2.375, 9.468, 23.91], [8.981, 5.332, 19.738], [2.372, 2.784, 22.384], [3.036, 1.376, 16.595], [5.872, 8.033, 22.39], [10.476, 3.768, 16.209], [4.123, 6.63, 21.904], [7.231, 1.78, 18.48], [9.374, 9.465, 23.914], [7.622, 9.152, 22.097], [2.372, 1.408, 23.856], [3.455, 6.494, 18.034], [5.743, 0.323, 20.141], [4.125, 0.119, 23.481], [2.83, 4.636, 17.422], [7.613, 3.846, 19.223], [2.373, 6.659, 23.859], [0.623, 9.152, 22.094], [0.626, 6.631, 21.903], [1.493, 5.139, 15.985], [0.623, 3.902, 22.091], [5.873, 2.785, 22.384], [7.624, 0.118, 23.482], [2.371, 4.217, 23.911], [7.621, 6.632, 21.903], [2.407, 2.324, 20.221], [4.122, 1.381, 21.9], [7.623, 5.368, 23.483], [0.625, 1.38, 21.898], [9.373, 2.784, 22.384], [9.643, 2.317, 15.148], [5.874, 4.213, 23.913], [5.673, 7.823, 20.101], [4.123, 5.368, 23.485], [7.624, 1.38, 21.9], [5.837, 4.377, 15.804], [0.624, 5.368, 23.482], [9.374, 6.655, 23.857], [2.476, 8.443, 17.675], [4.123, 3.902, 22.096], [1.133, 4.731, 18.717], [9.373, 8.034, 22.388], [3.952, 4.152, 19.119], [4.126, 9.155, 22.093], [9.373, 1.404, 23.853], [5.01, 7.932, 14.221], [2.374, 8.035, 22.387], [5.314, 9.461, 18.818], [0.624, 0.119, 23.48], [9.72, 0.386, 18.97], [4.263, 6.051, 19.845], [9.826, 7.523, 15.684], [5.872, 9.462, 23.918], [4.401, 5.87, 15.682], [9.374, 4.215, 23.911], [1.844, 10.242, 16.95], [4.337, 2.011, 19.773], [6.317, 5.468, 19.65], [0.486, 6.356, 19.751], [5.874, 1.402, 23.851], [7.624, 3.902, 22.094], [5.87, 6.654, 23.859], [1.074, 0.439, 10.29], [8.145, 1.628, 16.609], [0.421, 2.315, 19.265], [0.251, 0.013, 14.665], [8.436, 7.024, 17.788], [9.0, 5.054, 15.812], [7.492, 9.275, 18.908], [9.451, 9.039, 17.886], [2.328, 3.088, 13.28], [1.027, 6.686, 14.565], [6.971, 8.893, 14.908], [8.364, 3.6, 13.613], [4.757, 5.941, 12.912], [1.61, 2.624, 17.192], [0.393, 8.31, 13.068], [2.737, 0.947, 14.654], [4.363, 0.934, 18.029], [5.933, 0.16, 14.569], [8.569, 10.072, 16.169]]}, "structure_after_r2SCAN": {"cell_angstrom": [10.5, 10.5, 29.0], "elements": "Si Si O O O Si O Si Si O O Si O O Si O O O O O O Si O O Si Si Si Si O O O Si O O O O Si O Si O O O O O Si O O O Si O O Si O Si O O Si O O O Si O Si O O O O O Si O Si O Hf O Hf O O O O O O O O O Hf Hf Hf Hf O O O O O O O Hf Hf Hf O O O O O Hf Hf O O O O Hf O Hf O O O Hf O Hf Hf O Hf O O Hf O O O O Hf Hf Hf O Hf O O O O O Hf O Hf O O O O Yb Yb Sr O O O Yb O Yb Yb Yb Sr O O O O O O", "tags": "1101001110111000010010110100001001100010000000110111110001011111001110111111111111212121212221121122212222212222121221221212122121211121211112221111111111111111111", "positions_angstrom": [[5.824, 1.327, 13.952], [5.731, 7.537, 9.411], [6.332, 1.3, 5.082], [-0.326, 4.536, 13.563], [5.314, 8.679, 8.289], [4.929, 1.329, 5.936], [2.895, 0.652, 12.121], [8.508, 3.252, 10.301], [10.063, 0.726, 11.184], [9.841, 3.925, 6.809], [7.102, 1.777, 13.103], [8.27, 6.316, 16.287], [2.002, 5.49, 13.036], [1.359, 10.039, 5.328], [8.41, 9.022, 7.276], [3.289, 8.158, 5.509], [5.456, 6.79, 6.305], [6.096, 1.833, 15.532], [3.045, 9.826, 7.521], [9.927, 9.384, 6.847], [4.477, 6.586, 9.923], [8.284, 3.799, 7.271], [2.716, 2.442, 10.156], [9.106, 9.786, 11.218], [10.483, 0.13, 5.974], [9.306, 8.222, 12.492], [7.74, 1.018, 5.856], [6.879, 6.454, 7.0], [4.402, 2.863, 6.016], [0.426, 1.409, 6.844], [10.248, 1.117, 12.677], [3.821, 6.833, 6.288], [3.861, 0.31, 5.245], [4.421, 2.196, 13.593], [6.582, 3.669, 17.474], [8.003, 7.577, 6.671], [0.567, 2.962, 7.235], [3.082, 6.84, 7.766], [1.562, 3.574, 9.987], [7.867, 2.301, 6.843], [8.279, 9.181, 8.868], [9.19, 0.723, 5.102], [6.716, 6.516, 8.619], [3.444, 5.372, 5.661], [4.472, 10.071, 8.295], [1.948, 3.514, 6.661], [8.965, 2.637, 18.131], [3.812, 0.055, 9.732], [2.856, 9.693, 5.891], [8.076, 3.973, 11.586], [4.428, 8.134, 17.032], [3.411, 5.774, 8.947], [6.572, 8.303, 10.567], [3.96, 7.092, 15.831], [8.104, 3.951, 8.862], [0.556, 2.949, 8.853], [3.469, 4.04, 6.611], [2.302, 7.31, 15.814], [7.447, 10.14, 6.638], [7.994, 8.529, 13.282], [2.902, 1.613, 13.45], [0.599, 3.821, 11.244], [1.06, 4.193, 12.818], [9.104, 1.762, 10.249], [3.98, 4.497, 8.116], [5.157, 0.792, 7.469], [2.189, 5.082, 9.724], [6.954, 6.761, 15.531], [2.592, 0.837, 10.563], [7.414, 4.981, 6.575], [8.17, 8.67, 10.377], [8.997, 7.433, 11.055], [7.138, 6.478, 19.805], [2.867, 8.779, 19.306], [7.281, 0.153, 20.067], [0.205, 7.497, 18.49], [6.281, 4.263, 14.305], [5.423, 2.459, 20.479], [1.804, 6.4, 20.441], [8.88, 7.352, 20.423], [3.561, 2.878, 16.49], [8.476, 2.021, 20.498], [1.791, 8.908, 24.054], [8.434, 4.848, 19.867], [1.789, 2.224, 22.528], [2.518, 1.036, 16.738], [5.289, 7.473, 22.534], [10.059, 3.543, 16.755], [3.54, 6.069, 22.048], [6.73, 1.288, 18.633], [8.791, 8.904, 24.058], [7.039, 8.591, 22.241], [1.789, 0.848, 24.001], [2.999, 6.148, 18.205], [5.184, -0.146, 20.256], [3.542, -0.442, 23.626], [2.445, 4.344, 17.463], [7.108, 3.332, 19.414], [1.79, 6.098, 24.003], [0.04, 8.591, 22.238], [0.042, 6.07, 22.047], [1.144, 4.628, 15.931], [0.039, 3.341, 22.235], [5.29, 2.224, 22.528], [7.041, -0.443, 23.627], [1.787, 3.656, 24.055], [7.038, 6.071, 22.048], [1.834, 1.859, 20.399], [3.538, 0.82, 22.044], [7.04, 4.808, 23.627], [0.042, 0.819, 22.042], [8.79, 2.224, 22.528], [9.263, 2.188, 15.445], [5.291, 3.652, 24.057], [5.115, 7.31, 20.247], [3.539, 4.808, 23.629], [7.041, 0.82, 22.044], [5.399, 3.739, 15.984], [0.04, 4.807, 23.626], [8.79, 6.094, 24.001], [1.932, 8.073, 17.785], [3.54, 3.342, 22.24], [0.516, 4.59, 18.471], [8.79, 7.474, 22.532], [3.335, 3.732, 19.228], [3.543, 8.594, 22.237], [8.79, 0.844, 23.997], [4.632, 7.504, 14.429], [1.791, 7.474, 22.531], [4.786, 8.94, 18.978], [0.041, -0.442, 23.624], [9.159, -0.146, 19.158], [3.721, 5.581, 20.001], [9.595, 7.258, 15.954], [5.289, 8.902, 24.062], [4.128, 5.43, 15.984], [8.79, 3.654, 24.055], [1.371, 9.844, 16.949], [3.755, 1.528, 19.936], [5.779, 4.964, 19.69], [-0.071, 5.993, 19.854], [5.291, 0.842, 23.995], [7.04, 3.342, 22.238], [5.287, 6.093, 24.003], [0.983, 0.436, 10.34], [7.738, 1.313, 16.804], [-0.164, 1.583, 19.548], [-0.185, -0.132, 14.765], [7.972, 6.58, 17.897], [8.724, 4.796, 15.912], [6.933, 8.785, 19.039], [8.887, 8.63, 17.944], [1.97, 2.91, 13.207], [0.675, 6.351, 14.698], [6.563, 8.696, 14.833], [8.208, 3.443, 13.83], [4.497, 5.468, 13.19], [1.133, 2.217, 17.461], [0.165, 8.1, 13.249], [2.334, 0.813, 14.731], [3.787, 0.553, 18.174], [5.485, -0.223, 14.019], [8.051, 9.778, 16.227]]}, "run_times": ["melt and quench of 2 cells with the learned potential PET-MAD, 64 runs (163 atoms): 2,283 to 5,986 s each on 4 vCPUs (AMD EPYC, Intel Xeon).", "r²SCAN relaxation in VASP, 127 runs (163 atoms): 1,312 to 5,011 s each on 16 vCPUs (AMD EPYC, Intel Xeon).", "HSE06 single point in VASP, 4 runs (163 atoms): 970 to 1,998 s each on 16 vCPUs (AMD EPYC)."]}